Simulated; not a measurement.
{"material": "monolayer SnS on ZrSiS", "family": "contacts to monolayer semiconductors", "design": {"channel": "SnS", "contact": "ZrSiS", "face": null}, "system": "monolayer SnS on ZrSiS", "channel": "SnS", "contact": "ZrSiS", "contact_structure": "ZrSiS type", "contact_face": "(001)", "method": "One unstrained sheet on a slab of the contact, relaxed in r²SCAN+rVV10 by our DFT code, with 0.1 eV of Gaussian smearing, from a structure that the learned potential PET-MAD had chosen and relaxed. The free sheet's HSE06 band edges, with spin–orbit shifts from r²SCAN in VASP, are placed by the electrostatic potential at the sheet's innermost atoms. The values are the cells' weighted mean.", "check_against_measurements": {"summary": "Against published spectra of 18 monolayers on clean conductors (such as those of Bruix et al.), hole barriers were 0.20 eV off (root mean square, and 0.64 at worst), and the change from one channel to another 0.13 eV off, while three monolayer transistors' electron barriers (Xing et al. and Liu et al.) were 0.16 to 0.63 eV under the calculated ones. The change from one contact to another is much less sure: in those spectra it was 0.23 eV off, no better than predicting no change (0.20), and in devices, mostly of thicker flakes that were calculated as one sheet, it was 0.34 eV off against 0.42, a gain that rests on one laboratory's series, with only 5 of 14 large calculated changes measured at half their size or more. One more measured contact gave no result, as its relaxation didn't settle. A later comparison, with one spectrum each of MoSSe, WSSe, PtTe₂, phosphorene, arsenene and PbI₂ (such as that of Sakano et al.), was worse: their hole barriers were 0.38 eV off (0.73 for phosphorene), and a change of channel 0.41 eV, against 0.73 for predicting none. Beyond those, only the dichalcogenides of Mo and W, PtSe₂, InSe and GaSe were compared. The other properties, the metallic compounds and most of the other contacts weren't.", "properties": {"electron barrier": {"bar": "missed, with an error of 0.23 eV in a change of contact in spectra, against 0.20 for predicting no change, though it met the bar in devices and, over all the spectra, for a change of channel", "least_change_taken_as_resolved": "0.45 eV"}, "hole barrier": {"bar": "missed, with an error of 0.23 eV in a change of contact in spectra, against 0.20 for predicting no change, though it met the bar in devices and, over all the spectra, for a change of channel", "least_change_taken_as_resolved": "0.45 eV"}}, "failed": {"a barrier's change between two contacts, against spectra": "an error in a change of 0.23 eV, against a bar of 0.40 and 0.20 for predicting no change, though it beat that against devices"}}, "limits": "This is an ideal, clean and static contact to an undoped sheet, unlike a metal that is evaporated straight onto one. The free sheet's edges are moved rigidly, which leaves out the contact's screening of the gap and the mixing of their states. Barriers read from transistors can be far lower. Only pure Fe, Co and Ni have spin, and no charge density wave is looked for, though a contact's free top layer can relax into one. The sheet can shift one thin slab's work function by up to about 0.3 eV.", "definitions": "The electron barrier is the sheet's conduction edge less the Fermi level, and the hole barrier the Fermi level less its valence edge. The spacing is between the two facing planes of atoms. The work of separation parts the two without letting either relax.", "free_sheet": {"structure": "puckered", "lattice_A": [3.959, 4.351], "ionisation_energy_eV": 5.134, "electron_affinity_eV": 2.996}, "values": {"electron_barrier_eV": 1.608, "hole_barrier_eV": 0.529, "work_function_of_slab_underside_eV": 4.83, "vacuum_level_change_on_adding_sheet_eV": -0.186, "rigid_work_of_separation_J_per_m2": 0.332, "spacing_between_outer_planes_A": 3.138}, "cells": [{"contact_thickness": "2 layers", "contact_strains": [0.0212, -0.0242], "area_A2": 137.8, "weight": 1, "values": {"electron_barrier_eV": 1.608, "hole_barrier_eV": 0.529, "work_function_of_slab_underside_eV": 4.83, "vacuum_level_change_on_adding_sheet_eV": -0.186, "rigid_work_of_separation_J_per_m2": 0.332, "spacing_between_outer_planes_A": 3.138}, "largest_force_eV_per_A": 0.004, "structure_from_learned_potential": {"cell_A": [[-7.919, 0.0, 0.0], [-3.959, -17.403, 0.0], [0.0, 0.0, 34.57]], "symbols": ["Sn", "Sn", "S", "S", "Sn", "Sn", "S", "S", "Sn", "Sn", "S", "S", "Sn", "Sn", "S", "S", "Sn", "Sn", "S", "S", "Sn", "Sn", "S", "S", "Sn", "Sn", "S", "S", "Sn", "Sn", "S", "S", "S", "S", "S", "S", "S", "S", "S", "S", "S", "S", "S", "Zr", "Zr", "Zr", "Zr", "Zr", "Zr", "Zr", "Zr", "Zr", "Zr", "Zr", "Si", "Si", "Si", "Si", "Si", "Si", "Si", "Si", "Si", "Si", "Si", "Si", "Si", "Si", "Si", "Si", "Si", "Si", "Si", "Si", "Si", "Si", "Zr", "Zr", "Zr", "Zr", "Zr", "Zr", "Zr", "Zr", "Zr", "Zr", "Zr", "S", "S", "S", "S", "S", "S", "S", "S", "S", "S", "S", "S", "S", "S", "S", "S", "S", "S", "S", "S", "S", "S", "Zr", "Zr", "Zr", "Zr", "Zr", "Zr", "Zr", "Zr", "Zr", "Zr", "Zr", "Si", "Si", "Si", "Si", "Si", "Si", "Si", "Si", "Si", "Si", "Si", "Si", "Si", "Si", "Si", "Si", "Si", "Si", "Si", "Si", "Si", "Si", "Zr", "Zr", "Zr", "Zr", "Zr", "Zr", "Zr", "Zr", "Zr", "Zr", "Zr", "S", "S", "S", "S", "S", "S", "S", "S", "S", "S", "S"], "positions_A": [[-14.376, -16.142, 24.579], [-12.393, -13.914, 27.533], [-14.379, -15.67, 27.113], [-12.386, -13.508, 25.002], [-14.356, -11.72, 24.705], [-12.392, -9.542, 27.549], [-14.381, -11.31, 27.258], [-12.41, -9.164, 24.998], [-14.394, -7.386, 24.645], [-12.386, -5.198, 27.49], [-14.375, -6.97, 27.188], [-12.398, -4.802, 24.943], [-10.441, -16.095, 24.607], [-8.436, -13.905, 27.482], [-10.413, -15.675, 27.154], [-8.428, -13.51, 24.932], [-10.411, -11.733, 24.643], [-8.461, -9.549, 27.542], [-10.418, -11.33, 27.213], [-8.447, -9.179, 24.985], [-10.425, -7.443, 24.551], [-8.446, -5.213, 27.517], [-10.418, -6.968, 27.088], [-8.413, -4.826, 24.977], [-10.388, -3.058, 24.63], [-8.454, -0.854, 27.57], [-10.421, -2.619, 27.182], [-8.435, -0.477, 25.025], [-6.453, -3.006, 24.707], [-4.481, -0.84, 27.523], [-6.458, -2.621, 27.278], [-4.503, -0.466, 24.963], [-6.479, -3.173, 21.385], [-3.236, -1.584, 21.397], [0.008, -0.005, 21.404], [-8.266, -7.911, 21.406], [-5.042, -6.341, 21.401], [-1.804, -4.741, 21.411], [-10.082, -12.666, 21.394], [-6.839, -11.08, 21.381], [-3.59, -9.503, 21.407], [-8.636, -15.829, 21.4], [-5.398, -14.235, 21.402], [-4.134, -3.96, 20.428], [-0.902, -2.376, 20.423], [-5.571, -0.792, 20.428], [-5.929, -8.704, 20.426], [-2.697, -7.124, 20.446], [-7.379, -5.543, 20.43], [-7.734, -13.455, 20.43], [-4.496, -11.87, 20.42], [-9.175, -10.285, 20.428], [-6.292, -16.612, 20.434], [-10.98, -15.038, 20.43], [-4.859, -2.377, 18.257], [-1.619, -0.794, 18.256], [-10.258, -16.616, 18.257], [-6.659, -7.123, 18.257], [-3.42, -5.542, 18.259], [-8.1, -3.96, 18.257], [-8.459, -11.87, 18.258], [-5.218, -10.287, 18.255], [-9.898, -8.704, 18.259], [-7.019, -15.034, 18.257], [-3.78, -13.453, 18.255], [-5.759, -4.75, 18.271], [-2.52, -3.167, 18.269], [-7.198, -1.584, 18.27], [-7.557, -9.494, 18.27], [-4.317, -7.912, 18.271], [-8.999, -6.33, 18.273], [-9.358, -14.242, 18.271], [-6.119, -12.66, 18.268], [-2.878, -11.076, 18.269], [-3.958, -0.002, 18.27], [-4.678, -15.823, 18.269], [-6.479, -3.164, 16.09], [-3.239, -1.582, 16.09], [0.0, 0.0, 16.09], [-8.279, -7.91, 16.09], [-5.039, -6.328, 16.09], [-1.8, -4.746, 16.09], [-10.078, -12.656, 16.09], [-6.839, -11.074, 16.09], [-3.599, -9.492, 16.09], [-8.638, -15.82, 16.09], [-5.399, -14.238, 16.09], [-4.139, -3.955, 15.198], [-0.9, -2.373, 15.198], [-5.579, -0.791, 15.198], [-5.939, -8.701, 15.198], [-2.7, -7.119, 15.198], [-7.379, -5.537, 15.198], [-7.739, -13.447, 15.198], [-4.499, -11.865, 15.198], [-9.178, -10.283, 15.198], [-6.299, -16.612, 15.198], [-10.978, -15.029, 15.198], [-6.479, -3.164, 13.207], [-3.239, -1.582, 13.207], [0.0, 0.0, 13.207], [-8.279, -7.91, 13.207], [-5.039, -6.328, 13.207], [-1.8, -4.746, 13.207], [-10.078, -12.656, 13.207], [-6.839, -11.074, 13.207], [-3.599, -9.492, 13.207], [-8.638, -15.82, 13.207], [-5.399, -14.238, 13.207], [-4.139, -3.955, 12.314], [-0.9, -2.373, 12.314], [-5.579, -0.791, 12.314], [-5.939, -8.701, 12.314], [-2.7, -7.119, 12.314], [-7.379, -5.537, 12.314], [-7.739, -13.447, 12.314], [-4.499, -11.865, 12.314], [-9.178, -10.283, 12.314], [-6.299, -16.612, 12.314], [-10.978, -15.029, 12.314], [-4.859, -2.373, 10.138], [-1.62, -0.791, 10.138], [-10.258, -16.612, 10.138], [-6.659, -7.119, 10.138], [-3.419, -5.537, 10.138], [-8.099, -3.955, 10.138], [-8.459, -11.865, 10.138], [-5.219, -10.283, 10.138], [-9.898, -8.701, 10.138], [-7.019, -15.029, 10.138], [-3.779, -13.447, 10.138], [-5.759, -4.746, 10.138], [-2.52, -3.164, 10.138], [-7.199, -1.582, 10.138], [-7.559, -9.492, 10.138], [-4.319, -7.91, 10.138], [-8.998, -6.328, 10.138], [-9.358, -14.238, 10.138], [-6.119, -12.656, 10.138], [-2.88, -11.074, 10.138], [-3.959, 0.0, 10.138], [-4.679, -15.82, 10.138], [-6.479, -3.164, 7.965], [-3.239, -1.582, 7.965], [0.0, 0.0, 7.965], [-8.279, -7.91, 7.965], [-5.039, -6.328, 7.965], [-1.8, -4.746, 7.965], [-10.078, -12.656, 7.965], [-6.839, -11.074, 7.965], [-3.599, -9.492, 7.965], [-8.638, -15.82, 7.965], [-5.399, -14.238, 7.965], [-4.139, -3.955, 7.0], [-0.9, -2.373, 7.0], [-5.579, -0.791, 7.0], [-5.939, -8.701, 7.0], [-2.7, -7.119, 7.0], [-7.379, -5.537, 7.0], [-7.739, -13.447, 7.0], [-4.499, -11.865, 7.0], [-9.178, -10.283, 7.0], [-6.299, -16.612, 7.0], [-10.978, -15.029, 7.0]]}, "structure_after_dft": {"cell_A": [[-7.919, 0.0, 0.0], [-3.959, -17.403, 0.0], [0.0, 0.0, 34.57]], "symbols": ["Sn", "Sn", "S", "S", "Sn", "Sn", "S", "S", "Sn", "Sn", "S", "S", "Sn", "Sn", "S", "S", "Sn", "Sn", "S", "S", "Sn", "Sn", "S", "S", "Sn", "Sn", "S", "S", "Sn", "Sn", "S", "S", "S", "S", "S", "S", "S", "S", "S", "S", "S", "S", "S", "Zr", "Zr", "Zr", "Zr", "Zr", "Zr", "Zr", "Zr", "Zr", "Zr", "Zr", "Si", "Si", "Si", "Si", "Si", "Si", "Si", "Si", "Si", "Si", "Si", "Si", "Si", "Si", "Si", "Si", "Si", "Si", "Si", "Si", "Si", "Si", "Zr", "Zr", "Zr", "Zr", "Zr", "Zr", "Zr", "Zr", "Zr", "Zr", "Zr", "S", "S", "S", "S", "S", "S", "S", "S", "S", "S", "S", "S", "S", "S", "S", "S", "S", "S", "S", "S", "S", "S", "Zr", "Zr", "Zr", "Zr", "Zr", "Zr", "Zr", "Zr", "Zr", "Zr", "Zr", "Si", "Si", "Si", "Si", "Si", "Si", "Si", "Si", "Si", "Si", "Si", "Si", "Si", "Si", "Si", "Si", "Si", "Si", "Si", "Si", "Si", "Si", "Zr", "Zr", "Zr", "Zr", "Zr", "Zr", "Zr", "Zr", "Zr", "Zr", "Zr", "S", "S", "S", "S", "S", "S", "S", "S", "S", "S", "S"], "positions_A": [[-14.366, -16.178, 24.455], [-12.393, -13.943, 27.457], [-14.378, -15.668, 26.974], [-12.373, -13.506, 24.932], [-14.337, -11.707, 24.644], [-12.377, -9.556, 27.505], [-14.379, -11.3, 27.199], [-12.412, -9.151, 24.95], [-14.395, -7.375, 24.567], [-12.374, -5.214, 27.408], [-14.369, -6.97, 27.11], [-12.394, -4.786, 24.861], [-10.464, -16.069, 24.516], [-8.427, -13.917, 27.377], [-10.408, -15.68, 27.059], [-8.426, -13.497, 24.826], [-10.415, -11.708, 24.573], [-8.458, -9.549, 27.468], [-10.413, -11.337, 27.143], [-8.448, -9.169, 24.899], [-10.44, -7.454, 24.437], [-8.444, -5.233, 27.444], [-10.416, -6.969, 26.962], [-8.4, -4.822, 24.907], [-10.371, -3.057, 24.553], [-8.449, -0.863, 27.521], [-10.421, -2.613, 27.101], [-8.429, -0.476, 24.971], [-6.453, -2.971, 24.658], [-4.47, -0.836, 27.442], [-6.452, -2.616, 27.232], [-4.512, -0.444, 24.866], [-6.483, -3.181, 21.39], [-3.248, -1.572, 21.41], [0.006, -0.012, 21.425], [-8.267, -7.91, 21.415], [-5.038, -6.326, 21.413], [-1.804, -4.738, 21.427], [-10.082, -12.676, 21.405], [-6.852, -11.064, 21.387], [-3.599, -9.505, 21.43], [-8.635, -15.821, 21.414], [-5.397, -14.215, 21.42], [-4.136, -3.961, 20.434], [-0.907, -2.372, 20.435], [-5.574, -0.786, 20.436], [-5.933, -8.7, 20.434], [-2.7, -7.119, 20.463], [-7.382, -5.541, 20.438], [-7.739, -13.454, 20.439], [-4.5, -11.866, 20.43], [-9.182, -10.278, 20.436], [-6.296, -16.607, 20.453], [-10.982, -15.032, 20.448], [-4.859, -2.372, 18.268], [-1.62, -0.788, 18.272], [-10.259, -16.611, 18.269], [-6.659, -7.119, 18.267], [-3.419, -5.54, 18.273], [-8.1, -3.957, 18.269], [-8.46, -11.866, 18.269], [-5.219, -10.282, 18.267], [-9.899, -8.698, 18.273], [-7.018, -15.03, 18.271], [-3.78, -13.45, 18.269], [-5.759, -4.747, 18.282], [-2.52, -3.164, 18.282], [-7.2, -1.582, 18.284], [-7.56, -9.492, 18.283], [-4.316, -7.909, 18.287], [-9.0, -6.329, 18.288], [-9.359, -14.24, 18.285], [-6.12, -12.658, 18.281], [-2.88, -11.074, 18.282], [-3.958, 0.001, 18.286], [-4.679, -15.821, 18.288], [-6.479, -3.164, 16.088], [-3.239, -1.582, 16.088], [0.0, 0.0, 16.088], [-8.279, -7.91, 16.088], [-5.039, -6.328, 16.088], [-1.8, -4.746, 16.088], [-10.078, -12.656, 16.088], [-6.839, -11.074, 16.088], [-3.599, -9.492, 16.088], [-8.638, -15.82, 16.088], [-5.399, -14.238, 16.088], [-4.139, -3.955, 15.21], [-0.9, -2.373, 15.21], [-5.579, -0.791, 15.21], [-5.939, -8.701, 15.21], [-2.7, -7.119, 15.21], [-7.379, -5.537, 15.21], [-7.739, -13.447, 15.21], [-4.499, -11.865, 15.21], [-9.178, -10.283, 15.21], [-6.299, -16.612, 15.21], [-10.978, -15.029, 15.21], [-6.479, -3.164, 13.232], [-3.239, -1.582, 13.232], [0.0, 0.0, 13.232], [-8.279, -7.91, 13.232], [-5.039, -6.328, 13.232], [-1.8, -4.746, 13.232], [-10.078, -12.656, 13.232], [-6.839, -11.074, 13.232], [-3.599, -9.492, 13.232], [-8.638, -15.82, 13.232], [-5.399, -14.238, 13.232], [-4.139, -3.955, 12.355], [-0.9, -2.373, 12.355], [-5.579, -0.791, 12.355], [-5.939, -8.701, 12.355], [-2.7, -7.119, 12.355], [-7.379, -5.537, 12.355], [-7.739, -13.447, 12.355], [-4.499, -11.865, 12.355], [-9.178, -10.283, 12.355], [-6.299, -16.612, 12.355], [-10.978, -15.029, 12.355], [-4.859, -2.373, 10.166], [-1.62, -0.791, 10.166], [-10.258, -16.612, 10.166], [-6.659, -7.119, 10.166], [-3.419, -5.537, 10.166], [-8.099, -3.955, 10.166], [-8.459, -11.865, 10.166], [-5.219, -10.283, 10.166], [-9.898, -8.701, 10.166], [-7.019, -15.029, 10.166], [-3.779, -13.447, 10.166], [-5.759, -4.746, 10.166], [-2.52, -3.164, 10.166], [-7.199, -1.582, 10.166], [-7.559, -9.492, 10.166], [-4.319, -7.91, 10.166], [-8.998, -6.328, 10.166], [-9.358, -14.238, 10.166], [-6.119, -12.656, 10.166], [-2.88, -11.074, 10.166], [-3.959, 0.0, 10.166], [-4.679, -15.82, 10.166], [-6.479, -3.164, 8.001], [-3.239, -1.582, 8.001], [0.0, 0.0, 8.001], [-8.279, -7.91, 8.001], [-5.039, -6.328, 8.001], [-1.8, -4.746, 8.001], [-10.078, -12.656, 8.001], [-6.839, -11.074, 8.001], [-3.599, -9.492, 8.001], [-8.638, -15.82, 8.001], [-5.399, -14.238, 8.001], [-4.139, -3.955, 7.02], [-0.9, -2.373, 7.02], [-5.579, -0.791, 7.02], [-5.939, -8.701, 7.02], [-2.7, -7.119, 7.02], [-7.379, -5.537, 7.02], [-7.739, -13.447, 7.02], [-4.499, -11.865, 7.02], [-9.178, -10.283, 7.02], [-6.299, -16.612, 7.02], [-10.978, -15.029, 7.02]]}}], "run_times": ["starting structure from the learned potential PET-MAD (164 atoms): 54 s on 16 vCPUs (AMD EPYC).", "r²SCAN+rVV10 relaxation in our DFT code (164 atoms): 796 s on 60 vCPUs (AMD EPYC).", "r²SCAN+rVV10 single point in our DFT code (164 atoms): 193 s on 60 vCPUs (AMD EPYC).", "r²SCAN+rVV10 single points on the whole and its two parts in our DFT code (164 atoms): 562 s on 60 vCPUs (Intel Xeon)."]}